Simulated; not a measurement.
{"formula": "SrAu2InGa", "space_group": "I-4m2", "property": "electric field gradients and quadrupole couplings", "method": {"name": "r²SCAN", "program": "dft", "known_error": "These runs use's own PAW data, which differ from the ground state's."}, "notes": ["The gradients are for atoms at rest. Vzz is the tensor's principal value of largest size. A coupling is the size of eQVzz/h, for the isotope's tabulated quadrupole moment Q (Stone, IAEA, INDC(NDS)-0833, 2021).", "Spin–orbit coupling is left out, which can move the gradients at and beside Au and In. In our tests it moved some heavy elements' by next to nothing, and Bi's in Bi₂Se₃ by over half."], "caution": "Some of these results are doubtful; see the notes after them.", "structure": {"cell": {"a": 4.427, "c": 11.899}, "sites": [["Sr", "2a", 0, 0, 0], ["Au", "4e", 0, 0, 0.3839], ["In", "2c", 0, 0.5, 0.25], ["Ga", "2d", 0, 0.5, 0.75]], "relaxed_in": "r²SCAN", "starting_structure": "a calculated one from the Alexandria database"}, "values": {"sites": {"Sr": {"Vzz_1e21_V_per_m2": 4.72, "asymmetry": 0.0, "isotope": "87Sr", "quadrupole_coupling_size_MHz": 34.8, "highest_NQR_line_MHz": 5.81}, "Au": {"Vzz_1e21_V_per_m2": -10.3, "asymmetry": 0.09, "Vzz_axis": "along c (towards a neighbouring Au)", "isotope": "197Au", "quadrupole_coupling_size_MHz": 136, "highest_NQR_line_MHz": 68.0}, "In": {"Vzz_1e21_V_per_m2": -5.47, "asymmetry": 0.0, "isotope": "115In", "quadrupole_coupling_size_MHz": 102, "highest_NQR_line_MHz": 17.0}, "Ga": {"Vzz_1e21_V_per_m2": -2.26, "asymmetry": 0.0, "isotope": "69Ga", "quadrupole_coupling_size_MHz": 9.36, "highest_NQR_line_MHz": 4.68}}}, "ground_state": {"method": "r²SCAN", "program": "dft", "energy_above_hull_meV_per_atom": 46, "magnetic_order": "none"}, "notes_on_the_results": {"notes": ["By Löwdin's projections in the DFT code, Au's d orbitals hold 9.63 electrons, and dxy + dx²−y² − (dxz + dyz)/2 − dz² is −0.02, with z along the axis of Vzz. These counts move charge from anions to cations, so they compare only between sites with like neighbours, and to about 0.03 electron. A positive imbalance makes Vzz more positive, but uneven p orbitals, which aren't counted, often outweigh it.", "The gradient at Au is less sure than the known error says. Those of linear gold(I) were 11 to 38% too small, and those of square-planar gold(III) up to 1.9 mm/s off, most of all where the measured one is near zero.", "At Sr, In and Ga, a coarser mesh of k-points may change the gradient by up to a quarter, or by 0.04 × 10²¹ V/m² where it is small."]}, "run_times": {"this_property": ["r²SCAN single point with electric field gradients (5 atoms, 4,000 k-points): 19 s on 4 vCPUs (AMD EPYC).", "r²SCAN single point with electric field gradients on a coarser k-mesh as a check (5 atoms, 1,600 k-points): 42 s on 4 vCPUs (Intel Xeon).", "r²SCAN single point (5 atoms, 864 k-points): 28 s on 4 vCPUs (Intel Xeon).", "Together these used 5.9 vCPU-minutes."]}}